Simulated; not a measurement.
{"formula": "Sr3Sn2O7", "space_group": "Cmcm", "property": "Mössbauer parameters", "of": {"nucleus": "119Sn"}, "method": {"name": "r²SCAN", "program": "dft", "known_error": "In our tests its isomer shifts missed 27 measured ones by 0.12 mm/s on average, and its splittings were typically a quarter off, and too large for tin(II)."}, "notes": ["The parameters are for atoms at rest. The splitting has the sign of eQVzz, for the excited nucleus's tabulated quadrupole moment Q of −132 mb (Stone, IAEA, INDC(NDS)-0833, 2021).", "The isomer shift is against CaSnO₃ or SnO₂, from the density at the nucleus by a straight line that is fitted to measured shifts. How well it ranks similar crystals hasn't been tested.", "Spin–orbit coupling is left out, which can move the gradients at and beside Sn. In our tests it moved some heavy elements' by next to nothing, and Bi's in Bi₂Se₃ by over half.", "The remaining notes are on the crystal's structure and ground state.", "The gap in r²SCAN is typically 20 to 30% too narrow, by our tests."], "values": {"sites": {"Sn": {"isomer_shift_mm_per_s": 0.07, "quadrupole_splitting_mm_per_s": 0.39, "Vzz_1e21_V_per_m2": -4.56, "asymmetry": 0.35, "Vzz_axis": "towards a neighbouring O"}}}, "structure": {"cell": {"a": 20.539, "b": 5.798, "c": 5.722}, "sites": [["Sr", "4c", 0, 0.2468, 0.25], ["Sr", "8g", 0.1868, 0.2388, 0.25], ["Sn", "8g", 0.0985, 0.7489, 0.25], ["O", "4c", 0, 0.6832, 0.25], ["O", "8e", 0.0842, 0, 0], ["O", "8e", 0.3897, 0, 0], ["O", "8g", 0.197, 0.8038, 0.25]], "relaxed_in": "r²SCAN", "starting_structure": "a calculated one from the Materials Project"}, "ground_state": {"method": "r²SCAN", "program": "dft", "energy_above_hull_meV_per_atom": 1, "magnetic_order": "none"}, "notes_on_the_results": {"notes": ["By Löwdin's projections, Sn's valence shell holds 0.74 s and 1.51 p electrons, of which the p orbital along the axis of Vzz holds 0.51 electrons, and the two across it 0.50 each on average. These counts move charge from anions to cations, so they compare only between sites with like neighbours, and to about 0.03 electron. So small an imbalance says little about the gradient. In a few test crystals an s electron was worth about +3.6 mm/s of shift, and a p electron −0.4."]}, "run_times": {"this_property": ["r²SCAN single point with electric field gradients (24 atoms, 128 k-points): 11 s on 16 vCPUs (AMD EPYC).", "r²SCAN single point (24 atoms, 128 k-points): 10 s on 16 vCPUs (AMD EPYC).", "Together these used 5.6 vCPU-minutes."]}}